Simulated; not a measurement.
{"formula": "Tl2PaI4Br2", "space_group": "C2/m", "property": "refractive index and optical absorption", "method": {"name": "r²SCAN+rVV10 by independent particles, moved to HSE06's gap, without excitons, local fields, phonons or spin–orbit coupling", "program": "dft", "known_error": "We have no test on magnets, and in our tests on 54 other crystals with direct gaps over 1.2 eV, it missed the refractive index measured below the gap by 3% on average."}, "notes": ["Spin–orbit coupling, which is left out, splits a partly filled f shell, and may change the gap and this spectrum markedly.", "The onsets share the error of HSE06's gap. We have no test on such magnets, and in our tests on four magnetic dioxides of actinides HSE06 missed the measured gap by 0.3 eV on average.", "Coordinates of k are in the reciprocal axes of the conventional cell.", "The remaining notes are on the crystal's structure and ground state.", "Few compounds of Pa have been made, so a missing competing phase is likelier than usual.", "A partly filled 5f shell has several states in r²SCAN, and a calculation can end in one that is up to 0.1 eV per atom above the lowest, with another gap and another ranking of the magnetic orders.", "r²SCAN puts the filled 5f levels of protactinium too high and the empty ones too low, so the real gap may be much wider than r²SCAN's, as it was by 1.5 to 2 eV in our tests of three dioxides.", "With spin–orbit coupling a gap in r²SCAN+rVV10 is usually too narrow, so it needn't be nearer the real one than the gap without.", "r²SCAN+rVV10 can choose the wrong magnetic order, or give one to a crystal that really has none."], "caution": "Some of these results are doubtful; see the notes after them.", "structure": {"cell": {"a": 13.355, "b": 8.182, "c": 8.182, "beta": 126.67}, "sites": [["Tl", "4i", 0.2402, 0, 0.734], ["Pa", "2a", 0, 0, 0], ["I", "8j", 0.0507, 0.2578, 0.3074], ["Br", "4i", 0.2498, 0, 0.1575]], "relaxed_in": "r²SCAN+rVV10", "starting_structure": "a calculated one from the Alexandria database"}, "values": {"refractive_index_at_long_wavelengths": 2.04, "electronic_permittivity": 4.15, "refractive_index_at_589_nm": 2.1, "refractive_index_at_589_nm_by_polarisation": {"at 25° from a": 2.06, "along b": 2.1, "at 12° from c": 2.13}, "birefringence_at_long_wavelengths": 0.056, "birefringence_at_589_nm": 0.064, "abbe_number": 24, "onset_of_direct_absorption_at_1_per_μm_eV": 4.06, "onset_above_band_gap_eV": 1.15, "onset_of_direct_absorption_at_10_per_μm_eV": 5.17, "direct_absorption_at_589_nm_per_μm": 0, "efficiency_of_an_ideal_solar_cell_0.5_μm_thick_by_direct_absorption_percent": 0.9}, "ground_state": {"method": "r²SCAN+rVV10", "program": "dft", "energy_above_hull_meV_per_atom": 24, "magnetic_order": "ferromagnetic", "kind_of_order_is_decided_in_this_method": false}, "notes_on_the_results": {"notes": ["Every transition is moved up by 1.86 eV, which makes the least direct gap 2.94 eV, as in HSE06. The band gap in HSE06 is 2.91 eV, and without phonons nothing is absorbed between the two.", "The transition across r²SCAN+rVV10's least direct gap, at the zone-boundary point k = (0, 0, 0.5), is forbidden or nearly so: its Kane energy 2|p|²/m is under 0.01 eV. The first transition at that point whose mean Kane energy is 1 eV or more lies 3.04 eV higher.", "Direct absorption that is under 1 per μm, but can still matter in a thick piece, begins at the least direct gap of 2.94 eV.", "Some polarisation reaches 1 per μm at 3.77 eV, and at 4.14 eV all of them do, a spread of 0.37 eV. The first polarisation lies at 22° from a and the last along b, 90° apart. In between, the strongest absorption falls back to 1.3 per μm, at 4.01 eV.", "Up to 10 eV, the mean ε₂, smoothed by 0.1 eV, has peaks of 7.6 at 7.3 eV and 4.2 at 8.8 eV.", "Sunlight (AM1.5G) offers 2.4 mA/cm² above the band gap of 2.91 eV, of which a film 500 nm thick on a mirror, with no reflection at its front, absorbs 0.4. With only the radiative loss of a perfect absorber with that gap, a film's efficiency would be 0.9%. That is as uncertain as the absorption near the edge.", "The shift exceeds the gap that it corrects, so the strength of the absorption near the edge is uncertain. Where that absorption is strong, the index is uncertain too, even at long wavelengths. In a magnet one shift for all transitions is crude, and those within an ion's own shell, which colour many such crystals, are missing. With Tl and Pa, spin–orbit coupling could lower the edge by anything from almost nothing to about 1.2 eV, and no value from this spectrum is corrected for that. If p, d or f levels of Tl, Pa and I form a band edge, spin–orbit coupling mixes them, which can brighten a weak or forbidden transition, though not one that parity forbids, and can shrink the spread between polarisations. r²SCAN+rVV10 misplaces the f levels of Pa, so the transitions from or to them are unreliable.", "The remaining notes are on the crystal's structure and ground state.", "The ground state's moments on protactinium are the spins alone, without the orbital moments that spin–orbit coupling brings. The real moments on protactinium, and their order, may be quite different, or they may vanish.", "The magnetic order is undecided, since the lowest states are too close to rank with confidence. The spins lie 7.8 Å or more apart and hardly couple, so they would be paramagnetic at all but the lowest temperatures.", "The gap depends on the order: in r²SCAN+rVV10 and on the same k-points, another state, with opposed spins and no net moment, has a gap that is 0.08 eV wider."]}, "run_times": {"this_property": ["HSE06 single point with band energies, 2 runs (9 atoms, 3×3×3 k-mesh, bands at 6 k-points, spin-polarised): 3.5 to 5.6 min each on 16 vCPUs (Intel Xeon).", "PBEsol+U single point, 2 runs (9 atoms, 2×2×2 k-mesh, spin-polarised): 12 to 30 s each on 4 vCPUs (Intel Xeon).", "PBEsol+U search for the lowest filling of the orbitals (9 atoms, 2×2×2 k-mesh, spin-polarised, light settings): 16 s on 4 vCPUs (Intel Xeon).", "r²SCAN+rVV10 single point with independent-particle optics, 2 runs (9 atoms, 128 k-points, spin-polarised): 41 s (1 k-point for the optics, 29 empty bands) and 8.5 min (73 empty bands, k·p interpolation between the k-points) on 16 vCPUs.", "Together these used 4.9 vCPU-hours."]}}